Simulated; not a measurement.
{"formula": "C30H22N2O2S4", "space_group": "P-1", "property": "electric field gradients and quadrupole couplings", "method": {"name": "r²SCAN+rVV10", "program": "dft", "known_error": "In our tests on 74 crystals, 83 quadrupole couplings of various elements lay typically 10% from the measured ones, and within 25% four times in five, though small ones can be far off."}, "notes": ["The gradients are for atoms at rest. Vzz is the tensor's principal value of largest size. A coupling is the size of eQVzz/h, for the isotope's tabulated quadrupole moment Q (Stone, IAEA, INDC(NDS)-0833, 2021). A site's number counts its element's sites in the structure's order.", "Our tests had no ²H, and no ¹⁴N in a molecule. Where water or a CH₃, NH₃ or NH₄ group turns, a measured coupling is an average, and can be far smaller."], "caution": "Some of these results are doubtful; see the notes after them.", "values": {"sites": {"C1": {"Vzz_1e21_V_per_m2": -1.71, "asymmetry": 0.01}, "C2": {"Vzz_1e21_V_per_m2": 2.52, "asymmetry": 0.01}, "C3": {"Vzz_1e21_V_per_m2": 2.92, "asymmetry": 0.16}, "C4": {"Vzz_1e21_V_per_m2": 2.55, "asymmetry": 0.79}, "C5": {"Vzz_1e21_V_per_m2": 3.05, "asymmetry": 0.22}, "C6": {"Vzz_1e21_V_per_m2": 2.59, "asymmetry": 0.32}, "C7": {"Vzz_1e21_V_per_m2": 2.64, "asymmetry": 0.33}, "C8": {"Vzz_1e21_V_per_m2": 2.4, "asymmetry": 0.85}, "C9": {"Vzz_1e21_V_per_m2": 2.91, "asymmetry": 0.24}, "C10": {"Vzz_1e21_V_per_m2": 3.85, "asymmetry": 0.27}, "C11": {"Vzz_1e21_V_per_m2": 2.91, "asymmetry": 0.26}, "C12": {"Vzz_1e21_V_per_m2": 2.84, "asymmetry": 0.04}, "C13": {"Vzz_1e21_V_per_m2": 2.88, "asymmetry": 0.02}, "C14": {"Vzz_1e21_V_per_m2": 3.11, "asymmetry": 0.18}, "C15": {"Vzz_1e21_V_per_m2": 0.86, "asymmetry": 0.31}, "H1": {"Vzz_1e21_V_per_m2": 2.82, "asymmetry": 0.07, "isotope": "2H", "quadrupole_coupling_size_MHz": 0.195, "highest_NQR_line_MHz": 0.15}, "H2": {"Vzz_1e21_V_per_m2": 2.8, "asymmetry": 0.07, "isotope": "2H", "quadrupole_coupling_size_MHz": 0.193, "highest_NQR_line_MHz": 0.148}, "H3": {"Vzz_1e21_V_per_m2": 2.72, "asymmetry": 0.07, "isotope": "2H", "quadrupole_coupling_size_MHz": 0.188, "highest_NQR_line_MHz": 0.145}, "H4": {"Vzz_1e21_V_per_m2": 2.73, "asymmetry": 0.03, "isotope": "2H", "quadrupole_coupling_size_MHz": 0.189, "highest_NQR_line_MHz": 0.143}, "H5": {"Vzz_1e21_V_per_m2": 2.68, "asymmetry": 0.08, "isotope": "2H", "quadrupole_coupling_size_MHz": 0.185, "highest_NQR_line_MHz": 0.142}, "H6": {"Vzz_1e21_V_per_m2": 2.9, "asymmetry": 0.06, "isotope": "2H", "quadrupole_coupling_size_MHz": 0.201, "highest_NQR_line_MHz": 0.154}, "H7": {"Vzz_1e21_V_per_m2": 2.85, "asymmetry": 0.08, "isotope": "2H", "quadrupole_coupling_size_MHz": 0.197, "highest_NQR_line_MHz": 0.152}, "H8": {"Vzz_1e21_V_per_m2": 2.91, "asymmetry": 0.07, "isotope": "2H", "quadrupole_coupling_size_MHz": 0.201, "highest_NQR_line_MHz": 0.154}, "H9": {"Vzz_1e21_V_per_m2": 2.87, "asymmetry": 0.06, "isotope": "2H", "quadrupole_coupling_size_MHz": 0.198, "highest_NQR_line_MHz": 0.152}, "H10": {"Vzz_1e21_V_per_m2": 2.81, "asymmetry": 0.03, "isotope": "2H", "quadrupole_coupling_size_MHz": 0.194, "highest_NQR_line_MHz": 0.147}, "H11": {"Vzz_1e21_V_per_m2": 2.81, "asymmetry": 0.04, "isotope": "2H", "quadrupole_coupling_size_MHz": 0.194, "highest_NQR_line_MHz": 0.148}, "O": {"Vzz_1e21_V_per_m2": -13.6, "asymmetry": 0.16, "isotope": "17O", "quadrupole_coupling_size_MHz": 8.4, "highest_NQR_line_MHz": 2.51}, "N": {"Vzz_1e21_V_per_m2": -6.32, "asymmetry": 0.03, "Vzz_axis": "at 90° to its shortest bond (to C)", "isotope": "14N", "quadrupole_coupling_size_MHz": 3.12, "highest_NQR_line_MHz": 2.36}, "S1": {"Vzz_1e21_V_per_m2": -17.8, "asymmetry": 0.98, "isotope": "33S", "quadrupole_coupling_size_MHz": 29.8, "highest_NQR_line_MHz": 17.1}, "S2": {"Vzz_1e21_V_per_m2": -20.2, "asymmetry": 0.54, "isotope": "33S", "quadrupole_coupling_size_MHz": 33.8, "highest_NQR_line_MHz": 17.7}}}, "structure": {"cell": {"a": 7.54, "b": 8.086, "c": 10.093, "alpha": 87.49, "beta": 82.96, "gamma": 90.69}, "sites": [["C", "2i", 0.002, 0.467, 0.4382], ["C", "2i", 0.0205, 0.9279, 0.3725], ["C", "2i", 0.0417, 0.8558, 0.245], ["C", "2i", 0.0423, 0.6314, 0.7883], ["C", "2i", 0.095, 0.1284, 0.8385], ["C", "2i", 0.1394, 0.9864, 0.5861], ["C", "2i", 0.1611, 0.9151, 0.4545], ["C", "2i", 0.1541, 0.38, 0.3728], ["C", "2i", 0.2002, 0.7719, 0.202], ["C", "2i", 0.2475, 0.2295, 0.166], ["C", "2i", 0.2455, 0.0408, 0.7986], ["C", "2i", 0.2677, 0.9703, 0.6735], ["C", "2i", 0.3167, 0.8362, 0.4056], ["C", "2i", 0.3359, 0.764, 0.2814], ["C", "2i", 0.371, 0.3414, 0.0703], ["H", "2i", 0.0747, 0.1856, 0.9341], ["H", "2i", 0.212, 0.7169, 0.1052], ["H", "2i", 0.1678, 0.1473, 0.1133], ["H", "2i", 0.295, 0.4168, 0.0055], ["H", "2i", 0.3215, 0.1543, 0.232], ["H", "2i", 0.3488, 0.0248, 0.8639], ["H", "2i", 0.3875, 0.9007, 0.6464], ["H", "2i", 0.4276, 0.8301, 0.4639], ["H", "2i", 0.4593, 0.7018, 0.2492], ["H", "2i", 0.4491, 0.4226, 0.1254], ["H", "2i", 0.4644, 0.2666, 0.0079], ["O", "2i", 0.0905, 0.6611, 0.895], ["N", "2i", 0.1205, 0.3246, 0.2521], ["S", "2i", 0.1724, 0.5241, 0.6605], ["S", "2i", 0.3448, 0.3527, 0.4346]], "relaxed_in": "r²SCAN+rVV10", "starting_structure": "a measured one from the Crystallography Open Database"}, "ground_state": {"method": "r²SCAN+rVV10", "program": "dft", "energy_above_hull_meV_per_atom": 168, "magnetic_order": "none"}, "notes_on_the_results": {"notes": ["By Löwdin's projections, N's p orbital along the axis of Vzz holds 1.50 electrons, and the two across it 1.19 each on average. These counts move charge from anions to cations, so they compare only between sites with like neighbours, and to about 0.03 electron. In our tests such counts followed large changes of a gradient, but not always those of about 10%.", "Where the asymmetry is near 1, Vzz's sign and axis say little.", "The remaining notes are on the crystal's structure and ground state.", "Its volume ends 6% smaller than in the measured structure from which it began. The calculation leaves out thermal and zero-point expansion.", "In our tests on crystals of molecules, so narrow a gap in r²SCAN+rVV10 was typically 25 to 40% narrower than HSE06's, which may itself be too narrow."]}, "run_times": {"this_property": ["r²SCAN+rVV10 single point with electric field gradients (60 atoms, 72 k-points): 30 s on 16 vCPUs (Intel Xeon).", "r²SCAN+rVV10 single point (60 atoms, 72 k-points): 53 s on 16 vCPUs (Intel Xeon).", "Together these used 22 vCPU-minutes."]}}